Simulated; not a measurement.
{"formula": "La3Cu2Zn2P4", "space_group": "P-3m1", "property": "orbital make-up of the electronic states", "method": {"name": "r²SCAN, with Löwdin's projections of the states", "program": "our DFT code", "known_error": "In our tests on 61 crystals, our DFT code and VASP agreed within 0.05 eV on a centre and 1 point on a share nine times in ten, but another choice of orbitals often changes a share by 10 to 60% of itself, and typically moves a centre by 0.1 eV, or by 0.3 for an early metal's d and 0.7 for a metal's p."}, "notes": ["Our DFT code projects the states on free atoms' orbitals, made orthogonal by Löwdin's method, and our own script averages over energy, so counts and shares are approximate.", "A shell's centre is the mean energy of the middle 80% of its filled states, over all its element's atoms, and its marks are the means around their 10% and 90% points. Its count includes its share of the bonds, so a formally empty shell has one too.", "In our tests against measurement (in arXiv:1505.05245 and arXiv:2007.11150), r²SCAN put the d states of Zn and Cd 1.6 to 3.2 eV too high.", "Energies are from the Fermi level, and states are counted down to −12 eV, or −17 for La 5d, Zn 3d and P 3p. A shell may have gaps between its marks, so its centre is a mean and needn't be a level. Weight in a distant band can pull a mark far out, and the centre too.", "Densities of states are of both spins, and are converged to about 5%, except beside narrow peaks and in dips. Those at the Fermi level are averaged over about 0.1 eV, so beside a steep edge they take in its tail.", "The rest of the states lies in shells that aren't named, such as most elements' outer s, or in no orbital, as between the atoms. Most metals' empty p shells aren't projected on, so their neighbours' counts and shares take in part of that weight.", "The d shell of La is wide enough to take in part of the neighbours' states, so its weight in the filled states and at the Fermi level can be too high.", "The f shell of La is empty in the free atom, so its count is mixed in from other states, and its weight in the filled states and at the Fermi level depends much on the projection."], "structure": {"cell": {"a": 4.033, "c": 15.585}, "sites": [["La", "1a", 0, 0, 0], ["La", "2c", 0, 0, 0.2724], ["Cu", "2d", "1/3", "2/3", 0.137], ["Zn", "2d", "1/3", "2/3", 0.5606], ["P", "2d", "1/3", "2/3", 0.3991], ["P", "2d", "1/3", "2/3", 0.8612]], "relaxed_in": "r²SCAN", "starting_structure": "a calculated one from the Alexandria database"}, "values": {"filled_shells": {"La 5d": {"electrons_per_atom": 2.3, "centre_eV": -2.68, "lower_mark_eV": null, "upper_mark_eV": -0.2}, "La 4f": {"electrons_per_atom": 0.2, "centre_eV": -2.52, "lower_mark_eV": -6.0, "upper_mark_eV": -0.2}, "Cu 3d": {"electrons_per_atom": 9.7, "centre_eV": -3.72, "lower_mark_eV": -4.8, "upper_mark_eV": -2.5}, "Zn 3d": {"electrons_per_atom": 10.0, "centre_eV": -8.22, "lower_mark_eV": -8.5, "upper_mark_eV": -7.7}, "P 3p": {"electrons_per_atom": 4.1, "centre_eV": -3.71, "lower_mark_eV": -6.2, "upper_mark_eV": -1.9}}, "states_at_the_fermi_level_per_eV_per_atom": 0.66, "mean_states_per_eV_per_atom_in_ranges_from_the_fermi_level": {"−1.5 to 0 eV": 0.24, "−0.3 to 0 eV": 0.56, "0 to 0.3 eV": 0.48, "0 to 1.5 eV": 0.43}, "shares_at_the_fermi_level_percent": {"La 5d": 71, "P 3p": 7, "La 4f": 5, "Cu 3d": 4, "the rest": 13}, "states_at_the_fermi_level_per_eV_per_atom_of_its_element": {"La 5d": 1.72, "La 4f": 0.12, "Cu 3d": 0.14, "Zn 3d": 0.015, "P 3p": 0.13}}, "ground_state": {"method": "r²SCAN", "program": "our DFT code", "energy_above_hull_meV_per_atom": 87, "magnetic_order": "none"}, "notes_on_the_results": {"notes": ["Part of La 5d lies far down, among the s bands, which pull its lower mark down to −8.5 eV, so that isn't given as a value.", "Within 1.5 eV of the Fermi level the density of states, per eV and atom and averaged over about 0.1 eV, is highest (0.98) at the upper end of that range. Within 1.5 eV of the Fermi level it is lowest (0.089) at −0.95 eV."]}, "run_times": {"this_property": ["Our DFT code, r²SCAN single point with density of states (11 atoms, 300 k-points, 1,805-point k-mesh for the density of states): 21 s on 16 vCPUs (AMD EPYC)."]}}